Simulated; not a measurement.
{"formula": "MgCu2Zn10", "space_group": "Fmmm", "property": "electric field gradients and quadrupole couplings", "method": {"name": "r²SCAN", "program": "dft", "known_error": "In our tests on 74 crystals, 83 quadrupole couplings of various elements lay typically 10% from the measured ones, and within 25% four times in five, though small ones can be far off."}, "notes": ["The gradients are for atoms at rest. Vzz is the tensor's principal value of largest size. A coupling is the size of eQVzz/h, for the isotope's tabulated quadrupole moment Q (Stone, IAEA, INDC(NDS)-0833, 2021). A site's number counts its element's sites in the structure's order."], "caution": "Some of these results are doubtful; see the notes after them.", "values": {"sites": {"Mg": {"Vzz_1e21_V_per_m2": -0.36, "asymmetry": 0.48, "isotope": "25Mg", "quadrupole_coupling_size_MHz": 1.71, "highest_NQR_line_MHz": 0.492}, "Cu": {"Vzz_1e21_V_per_m2": -2.46, "asymmetry": 0.68, "Vzz_axis": "at 50° to its shortest bond (to Zn)", "isotope": "63Cu", "quadrupole_coupling_size_MHz": 13.1, "highest_NQR_line_MHz": 7.03}, "Zn1": {"Vzz_1e21_V_per_m2": 1.72, "asymmetry": 0.87, "isotope": "67Zn", "quadrupole_coupling_size_MHz": 5.07, "highest_NQR_line_MHz": 1.37}, "Zn2": {"Vzz_1e21_V_per_m2": -3.68, "asymmetry": 0.69, "isotope": "67Zn", "quadrupole_coupling_size_MHz": 10.9, "highest_NQR_line_MHz": 3.02}, "Zn3": {"Vzz_1e21_V_per_m2": -2.26, "asymmetry": 0.37, "isotope": "67Zn", "quadrupole_coupling_size_MHz": 6.67, "highest_NQR_line_MHz": 1.95}}}, "structure": {"cell": {"a": 5.047, "b": 12.056, "c": 12.308}, "sites": [["Mg", "4a", 0, 0, 0], ["Cu", "8e", 0.25, 0.25, 0], ["Zn", "8d", 0.25, 0, 0.25], ["Zn", "16m", 0, 0.1104, 0.3926], ["Zn", "16m", 0, 0.1776, 0.1698]], "relaxed_in": "r²SCAN", "starting_structure": "a calculated one from the Alexandria database"}, "ground_state": {"method": "r²SCAN", "program": "dft", "energy_above_hull_meV_per_atom": 38, "magnetic_order": "none"}, "notes_on_the_results": {"notes": ["By Löwdin's projections, Cu's d orbitals hold 9.82 electrons, and dxy + dx²−y² − (dxz + dyz)/2 − dz² is +0.01, with z along the axis of Vzz. These counts move charge from anions to cations, so they compare only between sites with like neighbours, and to about 0.03 electron. A positive imbalance makes Vzz more positive, but uneven p orbitals, which aren't counted, often outweigh it.", "At Mg, Zn1, Zn2 and Zn3, a coarser mesh of k-points may change the gradient by up to a quarter, or by 0.04 × 10²¹ V/m² where it is small.", "Where the asymmetry is near 1, Vzz's sign and axis say little."]}, "run_times": {"this_property": ["r²SCAN single point with electric field gradients, 2 runs (13 atoms): 14 s (500 k-points) and 22 s (1,215 k-points) on 16 vCPUs (AMD EPYC).", "r²SCAN single point (13 atoms, 500 k-points): 18 s on 16 vCPUs (AMD EPYC).", "Together these used 14 vCPU-minutes."]}}